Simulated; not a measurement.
{"formula": "MgTi2VO6", "space_group": "R3", "property": "magnetocrystalline anisotropy and orbital moments", "method": {"name": "r²SCAN with spin–orbit coupling, in the projected form, by second variation", "program": "dft", "known_error": "Our tests hardly cover such a crystal, and so don't give its error. r²SCAN has no unique form for spins that can tilt. On 60 random magnets with small cells, in the DFT code but with older PAW data and coarser k-meshes, the spin–orbit part in its multicollinear form, which we trust less, differed from the projected form's by a median of 21%, and had the other sign for 6. In the projected form, second variation came within 10% of self-consistent runs for 56 of the 58 of those that had both."}, "notes": ["These values belong to the calculated collinear order, which may well not be the real one, and another order would have others.", "The anisotropy is for 0 K, and includes the dipolar energy. We haven't tested the orbital moments against measurements.", "An element's sites are numbered as they come in the structure.", "The remaining notes are on the crystal's structure and ground state.", "In our tests on oxides, the gap in r²SCAN with a U missed measured ones by 0.5 eV on average, and was about as often too wide as too narrow.", "r²SCAN+U can choose the wrong magnetic order, or give one to a crystal that really has none."], "caution": "Some of these results are doubtful; see the notes after them.", "structure": {"cell": {"a": 5.081, "c": 13.844}, "sites": [["Mg", "3a", 0, 0, 0], ["Ti", "3a", 0, 0, 0.2099], ["Ti", "3a", 0, 0, 0.712], ["V", "3a", 0, 0, 0.5062], ["O", "9b", 0.0368, 0.3459, 0.2734], ["O", "9b", 0.0428, 0.6947, 0.7727]], "relaxed_in": "r²SCAN+U (U = 1.4 eV on Ti and 1 eV on V)", "starting_structure": "a calculated one from the Alexandria database"}, "values": {"anisotropy_constant_MJ_per_m3": -0.026, "anisotropy_energy_meV_per_magnetic_atom": -0.017, "easy_plane_at_right_angles_to": "c", "direction_is_clear_of_the_known_error": false, "orbital_moments_μB": {"spins along c": {"Ti1": -0.002, "Ti2": -0.004, "V": -0.028}, "spins along a": {"Ti1": -0.004, "Ti2": -0.002, "V": -0.025}}}, "ground_state": {"method": "r²SCAN+U", "program": "dft", "energy_above_hull_meV_per_atom": 21, "magnetic_order": "antiferromagnetic"}, "notes_on_the_results": {"notes": ["In the calculated order, spins are parallel out to 5.08 Å, and opposed in all of the V–V pairs at 5.47 Å and in all at 7.46 Å. The real crystal's pattern can be another.", "These values may be far off, even in sign, since it is an insulator whose V has 2 of one spin's d orbitals, and none of the other's, over 80% full.", "Spin–orbit coupling is added to the collinear state by second variation. In r²SCAN the spin moments within atomic spheres are Ti1 ±0.14, Ti2 ±0.08, V ±1.93 μB. This calculation leaves out the U, so its moments and gap differ from the ground state's. Without spin–orbit coupling, and on a rough k-mesh, the gap is about 0.7 eV.", "The spins come out lying in the plane at right angles to c. Along c they cost 0.0169 meV per magnetic atom more, so K = −0.0263 MJ/m³. K is less than semilocal functionals usually miss by in an insulator, so which direction is easier isn't settled.", "In meV per magnetic atom, the energy along a less that along c is made of +0.0121 from spin–orbit coupling in second variation and −0.0290 from the dipolar fields between the atoms (without a sample's shape). Half the change in each element's spin–orbit energy is Mg +0.0000, Ti −0.0017, V +0.0142, O −0.0002. That splits what two elements cause together equally between them, and would add up to the first part if second order were exact.", "Orbital moments are means over a site's atoms, projected on orthogonalised (Löwdin) atomic orbitals, in second variation, and positive where parallel to the atom's spin.", "The dipolar part is summed over the spin density of the run without spin–orbit coupling. It leaves out each atom's field on itself, taking an atom to be all the points that lie nearest to it. With touching spheres as the atoms, it would be −0.0275 meV per magnetic atom, in place of −0.0290.", "In its projected form, r²SCAN sees the spin density only along the direction that is being tested, so a tilt of the spins away from that direction has no exchange field.", "The finest k-mesh has 648 points, with a smearing of 0.05 eV. The directions are compared by their free energies at that smearing. The PAW data and the cutoff, of 594 eV, are the defaults of the DFT code."]}, "run_times": {"this_property": ["r²SCAN single point (20 atoms, 81 k-points, spin-polarised): 16 s on 4 vCPUs (Intel Xeon).", "NumPy and SciPy, dipolar sum over the spin density: 8 s on 4 vCPUs (Intel Xeon).", "r²SCAN single point with force-theorem magnetic anisotropy, continued from the converged state, 2 runs (20 atoms, 81 k-points, spin-polarised): 66 s and 4.8 min (648-point k-mesh for the non-self-consistent bands) on 4 vCPUs (Intel Xeon).", "Together these used 25 vCPU-minutes."]}}